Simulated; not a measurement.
{"material": "MnSb on GaN(000-1)", "family": "contacts to nitride semiconductors", "design": {"semiconductor": "GaN", "face": "(000-1)", "contact": "MnSb"}, "method": "Our DFT code. The contact is strained by up to 7% to fit the semiconductor's face, in up to eight orientations. For each, the learned potential PET-MAD searches where the two crystals end and how their outer atoms lie. Cells are ranked by its interface energy plus its energy for straining 1 nm of the contact. The lowest four, of those within 0.4 J/m² of the lowest, are relaxed in r²SCAN with PAW at 480 eV. Each alternates semiconductor and contact, with no vacuum and two interfaces, which are searched separately. Unless the face is polar, its barrier is the mean of the two. The electrostatic potential in the semiconductor's middle places the bulk's HSE06 band edges against r²SCAN's Fermi level, and the result is the mean over the cells. A cell's k-mesh is shifted to leave out the zone's centre and its other high-symmetry points, so that r²SCAN's narrow gap holds the Fermi level back less. VASP supplied the edges' small steps from the k-mesh to the true extrema, and the valence edge's rise by spin–orbit coupling.", "check_against_measurements": {"summary": "This method failed its comparison with measurements on such contacts. Against published electron barriers of 13 contacts on GaN and AlN, it was 1.16 eV off (root mean square), though studies of n-type and p-type layers differ by more than that among themselves. Within one study, the difference between two contacts was 1.00 eV off, which is worse than the 0.42 eV of predicting none. AlGaN₂, BN, most compounds and interface energies are unchecked. That comparison came before the search was made to favour stoichiometric faces, and a rerun of most of its cases was still worse than predicting none. The calculated gaps of GaN and AlN are 3.15 and 5.61 eV, against a measured 3.43 (Liu et al., MRS Proceedings) and 6.02 (Physical Review B 82, 075208, 2010). So these values are this method's, and aren't known to be a real contact's.", "properties": {}}, "no_result": "1 of its 1 cells gave no result, as their electrons didn't reach self-consistency, their distances or energies were impossible, or their runs were lost.", "run_times": ["structure search with the learned potential PET-MAD (176 atoms): 818 s on 16 vCPUs (AMD EPYC)."]}